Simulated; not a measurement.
{"formula": "TiNb2Au", "space_group": "P4/mmm", "property": "electric field gradients and quadrupole couplings", "method": {"name": "r²SCAN", "program": "dft", "known_error": "These runs use's own PAW data, which differ from the ground state's."}, "notes": ["The gradients are for atoms at rest. Vzz is the tensor's principal value of largest size. A coupling is the size of eQVzz/h, for the isotope's tabulated quadrupole moment Q (Stone, IAEA, INDC(NDS)-0833, 2021).", "Spin–orbit coupling is left out, which can move the gradients at and beside Au. In our tests it moved some heavy elements' by next to nothing, and Bi's in Bi₂Se₃ by over half."], "caution": "Some of these results are doubtful; see the notes after them.", "structure": {"cell": {"a": 3.904, "c": 4.539}, "sites": [["Ti", "1a", 0, 0, 0], ["Nb", "2e", 0, 0.5, 0.5], ["Au", "1c", 0.5, 0.5, 0]], "relaxed_in": "r²SCAN", "starting_structure": "a calculated one from the Alexandria database"}, "values": {"sites": {"Ti": {"Vzz_1e21_V_per_m2": -0.72, "asymmetry": 0.0, "isotope": "49Ti", "quadrupole_coupling_size_MHz": 4.29, "highest_NQR_line_MHz": 0.919}, "Nb": {"Vzz_1e21_V_per_m2": -2.91, "asymmetry": 0.37, "isotope": "93Nb", "quadrupole_coupling_size_MHz": 22.5, "highest_NQR_line_MHz": 3.71}, "Au": {"Vzz_1e21_V_per_m2": -4.93, "asymmetry": 0.0, "Vzz_axis": "along c", "isotope": "197Au", "quadrupole_coupling_size_MHz": 65.2, "highest_NQR_line_MHz": 32.6}}}, "ground_state": {"method": "r²SCAN", "program": "dft", "energy_above_hull_meV_per_atom": 100, "magnetic_order": "none"}, "notes_on_the_results": {"notes": ["By Löwdin's projections in the DFT code, Au's d orbitals hold 9.44 electrons, and dxy + dx²−y² − (dxz + dyz)/2 − dz² is 0.00, with z along the axis of Vzz. These counts move charge from anions to cations, so they compare only between sites with like neighbours, and to about 0.03 electron. A positive imbalance makes Vzz more positive, but uneven p orbitals, which aren't counted, often outweigh it.", "The gradient at Au is less sure than the known error says. Those of linear gold(I) were 11 to 38% too small, and those of square-planar gold(III) up to 1.9 mm/s off, most of all where the measured one is near zero.", "At Ti and Nb, a coarser mesh of k-points may change the gradient by up to a quarter, or by 0.04 × 10²¹ V/m² where it is small.", "The remaining notes are on the crystal's structure and ground state.", "Another structure of this formula, one from our own calculations in space group Ama2, lies 99 meV per atom below the crystal."]}, "run_times": {"this_property": ["r²SCAN single point with electric field gradients (4 atoms, 14,400 k-points): 1.9 min on 4 vCPUs (Intel Xeon).", "r²SCAN single point with electric field gradients on a coarser k-mesh as a check (4 atoms, 5,780 k-points): 41 s on 4 vCPUs (Intel Xeon).", "r²SCAN single point (4 atoms, 2,880 k-points): 24 s on 4 vCPUs (Intel Xeon).", "Together these used 12 vCPU-minutes."]}}